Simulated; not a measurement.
{"formula": "SiC", "space_group": "R3m", "property": "point defect", "of": {"defect": "C vacancy", "site": ["C", "3a", 0, 0, 0.2395]}, "method": {"name": "HSE06 supercell at one k-point, with the atoms held where r²SCAN left them after a search in PBEsol, and corrected for its size", "program": "VASP 6.6.1, with our DFT code for the band gap and the permittivities, and pydefect 0.10.1 for the correction", "known_error": "Seven anion vacancies' levels were 0.5 eV from measured ones on average."}, "notes": ["The remaining notes are on the crystal's structure and ground state.", "The gap in r²SCAN is typically 20 to 30% too narrow, by our tests."], "caution": "Some of these results are doubtful; see the notes after them.", "structure": {"cell": {"a": 3.079, "c": 60.41}, "sites": [["Si", "3a", 0, 0, 0], ["Si", "3a", 0, 0, 0.0834], ["Si", "3a", 0, 0, 0.2083], ["Si", "3a", 0, 0, 0.2917], ["Si", "3a", 0, 0, 0.4584], ["Si", "3a", 0, 0, 0.5833], ["Si", "3a", 0, 0, 0.7084], ["Si", "3a", 0, 0, 0.8333], ["C", "3a", 0, 0, 0.0312], ["C", "3a", 0, 0, 0.1146], ["C", "3a", 0, 0, 0.2395], ["C", "3a", 0, 0, 0.3229], ["C", "3a", 0, 0, 0.4896], ["C", "3a", 0, 0, 0.6147], ["C", "3a", 0, 0, 0.7397], ["C", "3a", 0, 0, 0.8646]], "relaxed_in": "r²SCAN", "starting_structure": "a measured one from the Crystallography Open Database"}, "values": {"host_band_gap_eV": 2.61, "stable_charges": [2, 1, 0], "transition_levels": [{"charges": "+2/+1", "above_valence_band_eV": 1.49, "below_conduction_band_eV": 1.12}, {"charges": "+1/0", "above_valence_band_eV": 1.67, "below_conduction_band_eV": 0.94}]}, "ground_state": {"method": "r²SCAN", "program": "our DFT code", "energy_above_hull_meV_per_atom": 0, "magnetic_order": "none"}, "notes_on_the_results": {"notes": ["Charges from +4 to −2 were calculated, in a supercell of 144 atoms whose images lie 9.2 Å apart. There, at one mean-value k-point, away from Γ, VASP relaxed 19 defect structures with PBEsol, and then, with r²SCAN, the best at each charge that the defect held. A relaxation stops, often at its first step in the second functional, once it is predicted to gain under 4 meV more in the first or 8 meV in the second, and that gain is counted. One that runs out of steps may have up to 50 meV left. The size correction (after Kumagai and Oba) uses a static permittivity of 9.8 to 10.1 by axis. Of three sites it is on the one that is lowest at a charge of +4, by 0.01 and 0.15 eV in PBEsol. Its other charges were started only there, and on another site its levels may differ. Of the eight sites that C has, only three were calculated.", "VASP then ran HSE06 on four of the defect's structures and on the perfect cell, with the atoms held. Those are the states that were stable in r²SCAN or might become so, and the hybrid hasn't tested any other charge. The valence-band top is the perfect cell's highest level, moved by r²SCAN's step from its k-point to the true top, and the gap of 2.6 eV is HSE06's by our DFT code.", "As the Fermi level rises through the gap, the defect's charge goes from +2 to +1, then 0. (+2/+1) lies 1.49 eV above the valence-band top and 1.12 eV below the conduction-band bottom. (+1/0) lies 1.67 eV above the valence-band top and 0.94 eV below the conduction-band bottom. No negative state was found to be stable in the gap (though the crossing (0/−1) lies only 0.29 eV inside the conduction band).", "Counting from the valence-band top, the study from r²SCAN's energies, in the same gap, has (+2/+1) at 1.49 eV; (+1/0) at 1.80 eV.", "At a charge of +2, its 4 nearest Si (at first 1.89 Å away) move about 0.15 Å outwards. At a charge of +1, with one unpaired electron and 44% of the atoms' spin on two Si, its 4 nearest Si (at first 1.89 Å away) move about 0.05 Å outwards. At a charge of 0, its 4 nearest Si (at first 1.89 Å away) move about 0.05 Å inwards.", "The charge +1 is stable by only 0.09 eV, which is within this method's error, so it may not be stable at all. HSE06 often makes so wide a gap too narrow, by a few tenths of an eV or, in the widest, by over 2 eV, so levels may lie further from one edge or both than is given, and one just inside the true gap may be missed."]}, "run_times": {"this_property": ["Our DFT code, r²SCAN single point (16 atoms, 64 k-points): 6 s on 4 vCPUs (Intel Xeon 6975P-C).", "Our DFT code, HSE06 single point with band energies (16 atoms, 64 k-points, bands at 1 k-point): 32 s on 16 vCPUs (Intel Xeon).", "Our DFT code, r²SCAN single point with band energies (16 atoms, 121 k-points, bands at 4 k-points): 5 s on 4 vCPUs (AMD EPYC 9R45).", "Our DFT code, r²SCAN DFPT Γ-point phonons, permittivity and Born charges with their ground state (16 atoms, 64 k-points, further k-points of its own for the field's response): 25 s on 16 vCPUs (AMD EPYC).", "pydefect, finite-size charge corrections, 23 runs: 2 to 3 s each on 4 vCPUs, summing to 51 s.", "Its runs, timed or not, include those on the perfect crystal, and the semilocal search for the defect's structures."]}}